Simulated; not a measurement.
{"formula": "SrMg2Bi2", "space_group": "P-3m1", "property": "electric field gradients and quadrupole couplings", "method": {"name": "r²SCAN+rVV10", "program": "dft", "known_error": "In our tests on 74 crystals, 83 quadrupole couplings of various elements lay typically 10% from the measured ones, and within 25% four times in five, though small ones can be far off."}, "notes": ["The gradients are for atoms at rest. Vzz is the tensor's principal value of largest size. A coupling is the size of eQVzz/h, for the isotope's tabulated quadrupole moment Q (Stone, IAEA, INDC(NDS)-0833, 2021, and for Bi arXiv:2503.19488). The gradients are calculated with harder PAW data than usual, which can change the gradients at elements other than Bi by about a tenth.", "Spin–orbit coupling is left out, which can move the gradients at and beside Bi. In our tests it moved some heavy elements' by next to nothing, and Bi's in Bi₂Se₃ by over half.", "The remaining notes are on the crystal's structure and ground state.", "The ground state's two gaps alone don't show whether spin–orbit coupling has inverted the bands.", "Without spin–orbit coupling, the gap in r²SCAN+rVV10 of a compound of Pb, Bi or Po can be far wider than the real one, as it is in PbTe and Bi₂Te₃.", "With spin–orbit coupling a gap in r²SCAN+rVV10 is usually too narrow, unless the bands are inverted, so it needn't be nearer the real one than the gap without."], "values": {"sites": {"Sr": {"Vzz_1e21_V_per_m2": -0.43, "asymmetry": 0.0, "isotope": "87Sr", "quadrupole_coupling_size_MHz": 3.14, "highest_NQR_line_MHz": 0.523}, "Mg": {"Vzz_1e21_V_per_m2": -0.058, "asymmetry": 0.0, "isotope": "25Mg", "quadrupole_coupling_size_MHz": 0.28, "highest_NQR_line_MHz": 0.084}, "Bi": {"Vzz_1e21_V_per_m2": 1.77, "asymmetry": 0.0, "Vzz_axis": "along c (towards a neighbouring Mg)", "isotope": "209Bi", "quadrupole_coupling_size_MHz": 18.0, "highest_NQR_line_MHz": 3.0}}}, "structure": {"cell": {"a": 4.798, "c": 7.936}, "sites": [["Sr", "1a", 0, 0, 0], ["Mg", "2d", "1/3", "2/3", 0.3743], ["Bi", "2d", "1/3", "2/3", 0.7467]], "relaxed_in": "r²SCAN+rVV10", "starting_structure": "a calculated one from the Materials Project"}, "ground_state": {"method": "r²SCAN+rVV10", "program": "dft", "energy_above_hull_meV_per_atom": 0, "magnetic_order": "none"}, "notes_on_the_results": {"notes": ["By Löwdin's projections, Bi's p orbital along the axis of Vzz holds 1.54 electrons, and the two across it 1.54 each on average. These counts move charge from anions to cations, so they compare only between sites with like neighbours, and to about 0.03 electron. So small an imbalance says little about the gradient."]}, "run_times": {"this_property": ["r²SCAN+rVV10 single point with electric field gradients (5 atoms, 288 k-points, 800 eV cutoff): 9 s on 4 vCPUs (AMD EPYC).", "r²SCAN+rVV10 single point (5 atoms, 288 k-points): 5 s on 4 vCPUs (AMD EPYC).", "Together these used 56 vCPU-seconds."]}}